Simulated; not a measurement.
{"formula": "Ir2VGa", "space_group": "I4/mmm", "property": "magnetocrystalline anisotropy and orbital moments", "method": {"name": "r²SCAN with spin–orbit coupling, in the projected form, by second variation, summed by tetrahedra", "program": "dft", "known_error": "On 20 ferromagnetic metals in our tests, given their measured structures and orders, it had the measured easy direction for 16 and the anisotropy constant within a factor of two for 10, but another order can reverse its sign. r²SCAN has no unique form for spins that can tilt. On 60 random magnets with small cells, in the DFT code but with smearing, older PAW data and coarser k-meshes, the spin–orbit part in its multicollinear form, which we trust less, differed from the projected form's by a median of 21%, and had the other sign for 6. In the projected form, second variation came within 10% of self-consistent runs for 56 of the 58 of those that had both."}, "notes": ["With so heavy an element, second variation can be a third off a self-consistent result.", "The anisotropy is for 0 K, and includes the dipolar energy. We haven't tested the orbital moments against measurements.", "The remaining notes are on the crystal's structure and ground state.", "r²SCAN can give a metal moments that are too large, or that the real one lacks, and can choose the wrong order."], "caution": "The crystal's structure or ground state is in some doubt; see the notes after the results.", "values": {"anisotropy_constant_MJ_per_m3": 0.97, "anisotropy_energy_meV_per_magnetic_atom": 0.67, "easy_axis": "c", "direction_is_clear_of_the_k_point_error": true, "spin_magnetisation_T": 0.11, "orbital_moments_μB": {"spins along c": {"V": 0.049}, "spins along a": {"V": 0.011}}}, "structure": {"cell": {"a": 3.966, "c": 7.046}, "sites": [["Ir", "4d", 0, 0.5, 0.25], ["V", "2a", 0, 0, 0], ["Ga", "2b", 0, 0, 0.5]], "relaxed_in": "r²SCAN", "starting_structure": "a calculated one from the Alexandria database"}, "ground_state": {"method": "r²SCAN", "program": "dft", "energy_above_hull_meV_per_atom": 8, "magnetic_order": "ferromagnetic"}, "notes_on_the_results": {"notes": ["Spin–orbit coupling is added to the collinear state by second variation. In r²SCAN the spin moments within atomic spheres are V 0.88 and 0.11 μB.", "The easy axis is c. Spins at right angles to it, along a, cost 0.67 meV per magnetic atom more, so K = 0.97 MJ/m³, to within about 0.04 from the k-points and how they are summed.", "In meV per magnetic atom, the energy along a less that along c is made of +0.72 from spin–orbit coupling in second variation with smearing, −0.04 from removing the smearing and +0.00 from the dipolar fields between the atoms (without a sample's shape). Half the change in each element's spin–orbit energy is Ir +0.59, V −0.03, Ga −0.01. That splits what two elements cause together equally between them, and would add up to the first part if second order were exact.", "Orbital moments are means over a site's atoms, projected on orthogonalised (Löwdin) atomic orbitals, in second variation, and positive where parallel to the atom's spin.", "The anisotropy field 2|K|/M would be 22.0 T and the hardness 9.96, but no field, magnetic hardness or energy product is given as a value where μ₀M is under 0.2 T.", "The dipolar part is summed over the spin density of the run without spin–orbit coupling. It leaves out each atom's field on itself, taking an atom to be all the points that lie nearest to it.", "In its projected form, r²SCAN sees the spin density only along the direction that is being tested, so a tilt of the spins away from that direction has no exchange field.", "The finest k-mesh has 3,456 points. The directions' energies are summed on it by tetrahedra, which have no smearing but converge more slowly with the k-mesh. The density, the spin and orbital moments and the elements' shares have a Gaussian smearing of 0.1 eV. The PAW data and the cutoff, of 627 eV, are the defaults of the DFT code.", "The remaining notes are on the crystal's structure and ground state.", "In its magnetic order, a distortion shifts atoms by up to 0.03 Å, which is averaged out in the structure that is given."]}, "run_times": {"this_property": ["r²SCAN single point (8 atoms, 432 k-points, spin-polarised): 36 s on 4 vCPUs (Intel Xeon).", "NumPy and SciPy, dipolar sum over the spin density: 5 s on 4 vCPUs (Intel Xeon).", "r²SCAN single point with force-theorem magnetic anisotropy, continued from the converged state (8 atoms, 432 k-points, 3,456-point k-mesh for the non-self-consistent bands, spin-polarised): 4.0 min on 4 vCPUs (Intel Xeon).", "Together these used 19 vCPU-minutes."]}}